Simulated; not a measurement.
{"formula": "MnRhPt14", "space_group": "Amm2", "property": "magnetic ground state among collinear orders", "method": {"name": "r²SCAN", "program": "dft", "known_error": "On metals of V to Ni other than oxides and halides in our tests, it told rightly whether a magnet has a net moment or is an antiferromagnet in 82 of 96, made strong magnets' net moments 14% too large on average, and gave moments to 13 of 22 that have no magnetic order. Its competing phases and elements may have used any of our builds. Put on one zero, their energies agreed within 0.13 meV per atom in nine of ten, but about one magnetic run in fifty ended in another state."}, "notes": ["The moments are spins alone, and a site's is that within a sphere whose radius is about 0.4 of its atom's shortest bond.", "A label such as Pt7 counts that element's sites, in the structure's order.", "The values with spin–orbit coupling rest on a further run, with no atom moved and the spins started along c. All the others leave it out.", "Plain r²SCAN's moments in the antiferromagnetic metals that we tested were about right where the measured ones are large, but 1 to 2 μB too high where those are about 2 μB or less. Plain r²SCAN also gives moments, small or large, to many metals that have no magnetic order.", "The magnetic orders were compared without spin–orbit coupling, which is strong on Rh, and can change which is lowest."], "caution": "Some of these results are doubtful; see the notes after them.", "structure": {"cell": {"a": 9.22, "b": 5.517, "c": 9.547}, "sites": [["Mn", "2a", 0, 0, 0], ["Rh", "2a", 0, 0, 0.499], ["Pt", "2b", 0.5, 0, 0.1652], ["Pt", "2b", 0.5, 0, 0.6657], ["Pt", "4c", 0.2459, 0, 0.8335], ["Pt", "4c", 0.2474, 0, 0.3332], ["Pt", "4d", 0, 0.2492, 0.251], ["Pt", "4e", 0.5, 0.2498, 0.9156], ["Pt", "8f", 0.2438, 0.2498, 0.0818]], "relaxed_in": "r²SCAN", "starting_structure": "a calculated one from the Alexandria database"}, "values": {"magnetic_order": "antiferromagnetic", "kind_of_order_is_decided_in_this_method": true, "net_moment_μB_per_formula_unit": 0.0, "site_moments_μB": {"Mn": [4.1, -4.1], "Rh": [0.74, -0.74], "Pt7": [0.08, -0.08]}, "with_spin_orbit": {"sizes_of_spin_moments_μB": {"Mn": 4.09, "Rh": 0.5}}, "without_it_on_the_same_k_points": {"sizes_of_spin_moments_μB": {"Mn": 4.11, "Rh": 0.72}}, "list_of_orders": [{"order": "the ground state's order (spins opposed in 2/3 of the Mn–Mn pairs at 5.52 Å and all at 9.21 Å)", "energy_meV_per_magnetic_atom": -22}, {"order": "spins opposed in 2/3 of the Mn–Mn pairs at 5.52 Å and none at 9.21 Å", "energy_meV_per_magnetic_atom": -16.9}, {"order": "parallel spins", "energy_meV_per_magnetic_atom": 0}, {"order": "spins opposed in none of the Mn–Mn pairs at 5.52 Å and all at 9.21 Å", "energy_meV_per_magnetic_atom": 13.4}]}, "ground_state": {"method": "r²SCAN", "program": "dft", "energy_above_hull_meV_per_atom": 45}, "notes_on_the_results": {"notes": ["By their coarse meshes of k-points, the list's energies can be several meV off.", "Spins are opposed in 2/3 of the Mn–Mn pairs at 5.51 Å. The spins form alternating (102) layers, 4.2 Å apart.", "This is the lowest state found from seven collinear starts. The list's distances and energies, per Mn, are from rougher runs with fewer k-points, on the structure relaxed from parallel spins. With the two compared states relaxed and with the full k-points, this state lies 15.5 meV per Mn below parallel spins. The list leaves out further states, from +8.3 up."]}}